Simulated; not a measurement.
{"formula": "IrGe4", "space_group": "P3_121", "property": "relaxed structure and formation energy", "method": {"name": "r²SCAN", "program": "dft", "known_error": "On alloys and other crystals with few anions or none in our tests, it missed measured formation enthalpies by 0.05 eV per atom and volumes by 1.5% on average."}, "notes": ["A learned potential took the relaxation's first steps, and DFT finished it. No distortion of lower symmetry was looked for, except any that an order of spins or orbitals brings, so the crystal may be unstable against one.", "The values with spin–orbit coupling rest on a further run, with no atom moved. All the others leave it out.", "The hull is built from a list of measured and predicted phases of these elements, in the same method. Most of those were relaxed by a learned potential and then loosely by DFT, which in a few left the potential's cell as it was.", "In our tests the cohesive energies of 22 transition metals missed by 0.4 eV per atom on average, and a compound carries its elements' errors in proportion.", "The states at the Fermi level are averaged over about 0.1 eV.", "A label such as Ge1 counts that element's sites, in the structure's order.", "The formation energy is relative to fcc Ir and diamond Ge."], "structure": {"cell": {"a": 6.233, "c": 7.804}, "sites": [["Ir", "3a", 0.3172, 0, "1/3"], ["Ge", "3b", 0.0742, 0, "5/6"], ["Ge", "3b", 0.6156, 0, "5/6"], ["Ge", "6c", 0.2194, 0.4812, 0.9501]], "relaxed_in": "r²SCAN", "before_relaxation": {"source": "a calculated one from the Materials Project", "space_group": "P3_121", "cell": {"a": 6.235, "c": 7.8}, "sites": [["Ir", "3a", 0.317, 0, "1/3"], ["Ge", "3b", 0.0745, 0, "5/6"], ["Ge", "3b", 0.616, 0, "5/6"], ["Ge", "6c", 0.2196, 0.4811, 0.9506]]}}, "values": {"formation_energy_eV_per_atom": -0.122, "energy_above_hull_meV_per_atom": 38, "cohesive_energy_eV_per_atom": 4.65, "band_gap_eV": 0.0, "states_at_fermi_level_per_eV_per_atom": 0.23, "unenhanced_sommerfeld_coefficient_mJ_per_K2_per_mol_of_atoms": 0.54, "density_g_per_cm3": 9.16, "volume_Å3_per_atom": 17.51, "magnetic_order": "none", "formation_energy_with_spin_orbit_eV_per_atom": -0.114, "band_gap_with_spin_orbit_eV": 0.0, "states_at_fermi_level_with_spin_orbit_per_eV_per_atom": 0.22, "dimensions_of_bonding": 3, "is_polar": false, "nearest_neighbours_Å": {"Ir–Ge": 2.53, "Ge–Ge": 2.56}, "neighbours": {"Ir": "8 Ge at 2.53 to 2.59 Å", "Ge1": "2 Ir at 2.59 Å and 7 Ge at 2.72 to 2.86 Å", "Ge2": "5 Ge (2 at 2.56, 1 at 2.86 and 2 at 3.07 Å) and 2 Ir at 2.57 Å", "Ge3": "2 Ir at 2.53 and 2.54 Å and 7 Ge at 2.56 to 3.13 Å"}, "lowest_mixture_of_other_formulas": [{"formula": "Ge", "share_of_atoms": 0.55}, {"formula": "Ir4Ge5", "space_group": "P-4c2", "share_of_atoms": 0.45, "formation_energy_eV_per_atom": -0.355, "structure_is_from": "the Materials Project"}], "energy_above_that_mixture_meV_per_atom": 38}, "notes_on_the_results": {"notes": ["Learned potentials relaxed some other structures of this formula and put them higher, and DFT didn't calculate them. The nearest are in space groups Ccce and I4_1/acd, and are estimated to lie about 70 and 75 meV per atom higher.", "The relaxed crystal is itself among the listed phases, one from the Materials Project, and the Materials Project or the COD lists a sample in its space group.", "No moments survive from a start with parallel spins."]}, "run_times": {"relaxation_and_ground_state": ["r²SCAN single point, 3 runs (15 atoms): from 17 s (144 k-points, light settings) to 44 s (144 k-points, spin-polarised, light settings) on 4 vCPUs (AMD EPYC), summing to 90 s.", "r²SCAN single point (15 atoms, 448 k-points): 11 s on 16 vCPUs (AMD EPYC).", "r²SCAN relaxation (15 atoms, 144 k-points, 6 steps): 52 s on 16 vCPUs (AMD EPYC).", "r²SCAN single point with band energies (15 atoms, 240 k-points, bands at 117 k-points): 28 s on 16 vCPUs (AMD EPYC).", "r²SCAN single point with density of states (15 atoms, 100 k-points, 800-point k-mesh for the density of states): 15 s on 16 vCPUs (AMD EPYC).", "r²SCAN+SOC single point with density of states (15 atoms, 100 k-points, 800-point k-mesh for the density of states): 3.5 min on 16 vCPUs (AMD EPYC).", "Together these used 91 vCPU-minutes."]}}